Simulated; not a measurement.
{"material": "Fm-3m Al(110) on Immm Ti₃B₄(001)", "family": "joints between two conductors", "design": {"substrate": "Ti3B4", "film": "Al", "fit": 1}, "method": "One abrupt interface between two stoichiometric slabs in vacuum, at 0 K, with the film strained to the substrate. Indices are on the axes of each space group's standard setting. Each crystal was relaxed beforehand in r²SCAN+rVV10 in VASP. The learned potential PET-MAD ranked its faces and endings, and with D3 chose the arrangement, and but for magnetic metals and some other magnets set the film's thinning and inner displacements and each slab's far face, which DFT holds as they are. r²SCAN+rVV10 in our DFT code (PAW, 480 eV, dipole correction) relaxed up to 6 Å on each side of the interface, and the same atoms of each slab alone, for up to three pairs of endings. The values are those of the pair with the highest work of separation less the cost of its two cuts, which is the potential's less what the bare slabs gain in DFT.", "check_against_measurements": {"summary": "The works were compared with published values for 30 pairs. The 6 pairs of solid elements, whose values rest on estimated surface energies, were 0.27 J/m² off (root mean square), but the 24 of a metal on a carbide, nitride or boride, mostly measured as liquid drops and then raised by 28% (the median by which the solid metals' calculated surface energies exceed their liquids' measured surface tensions), were 1.3 J/m² too high on average, and their differences hardly beat predicting none (1.15 against 1.26 J/m²). The work functions of 41 faces, nearly all of elements, were 0.31 eV off, and 0.11 eV too low on average. Works between other compounds, and the distance, are unchecked. About a fifth of the library was added after this comparison: most of its magnets, ordered alloys and semimetals, every crystal of over 24 atoms, and those with Pr, Nd or a noble gas.", "properties": {"work of separation": {"bar": "missed, with an error in a change of 1.18 J/m², against a bar of 0.45 and 1.44 for predicting no change", "least_change_taken_as_resolved": "1.45 J/m²"}, "contact potential": {"bar": "missed, with an error in a change of 0.41 eV, against a bar of 0.30 and 0.82 for predicting no change", "least_change_taken_as_resolved": "0.45 eV"}}}, "warnings": ["Nothing tests how far the two crystals would react in time, or whether this interface could be grown. Other faces, endings or oxygen contents can give very different values."], "caution": "Some of these results are doubtful; see the notes after them.", "substrate": {"formula": "Ti3B4", "space_group": "Immm", "lattice_lengths_A": [3.033, 3.254, 13.715], "face": "(001)", "cells_in_the_ending": 1, "outer_planes_before_relaxing": "Ti, B at 0.7 Å, B at 1.7 Å, Ti at 2.5 Å", "on_the_relaxed_bare_face": "each element's outermost atom lies at a depth of 0.0 Å for Ti and 0.7 Å for B", "bare_work_function_eV": 3.82}, "film": {"formula": "Al", "space_group": "Fm-3m", "lattice_lengths_A": [3.978, 3.978, 3.978], "face": "(110)", "cells_in_the_ending": 1, "outer_planes_before_relaxing": "Al, Al at 1.4 Å, Al at 2.8 Å", "note": "The lattice lengths are the unstrained crystal's, and the bare levels the strained film's.", "bare_work_function_eV": 4.13}, "fit": "8 cells of Al(110) on 9 of Ti₃B₄(001), with [1-12] along [310], in 88.8 Å² and 198 atoms; the film is strained by +0.2% and −0.9% in the plane and +0.6% along its normal", "values": {"work_of_separation_J_per_m2": 2.94, "shortest_distance_across_A": 2.3, "contact_potential_eV": 0.31}, "standard_errors": {}, "definitions": {"work_of_separation_J_per_m2": "The energy to part the interface into two relaxed slabs, with the film still strained.", "shortest_distance_across_A": "The shortest distance between an atom of the substrate and one of the film.", "contact_potential_eV": "The film's work function less the substrate's, on the bare faces that join."}, "search": ["the learned potential PET-MAD, with D3's dispersion, relaxed 32 placings, and has a work of separation of 3.58 J/m² for this one", "Ti₃B₄ ends, before relaxing and in one cell of its face, in Ti, B at 0.7 Å, B at 1.7 Å, Ti at 2.5 Å"], "other_endings": [], "bonding": "shortest distance across 2.30 Å (Al–B, the film's atom first); contacts within 1.17 times their covalent radii and 0.7 Å of both atoms' shortest: Al–B 6.8 per nm² at 2.30–2.39 Å, Al–Ti 38.3 per nm² at 2.63–2.89 Å", "structure": {"cell_A": [[9.1, 3.254, 0.0], [0.0, 9.762, 0.0], [0.0, 0.0, 38.4]], "symbols": "Ti B B Ti B B Ti Ti B B Ti B B Ti Ti B B Ti B B Ti Ti B B Ti B B Ti Ti B B Ti B B Ti Ti B B Ti B B Ti Ti B B Ti B B Ti Ti B B Ti B B Ti Ti B B Ti B B Ti Ti B B Ti B B Ti Ti B B Ti B B Ti Ti B B Ti B B Ti Ti B B Ti B B Ti Ti B B Ti B B Ti Ti B B Ti B B Ti Ti B B Ti B B Ti Ti B B Ti B B Ti Ti B B Ti B B Ti Al Al Al Al Al Al Al Al Al Al Al Al Al Al Al Al Al Al Al Al Al Al Al Al Al Al Al Al Al Al Al Al Al Al Al Al Al Al Al Al Al Al Al Al Al Al Al Al Al Al Al Al Al Al Al Al Al Al Al Al Al Al Al Al Al Al Al Al Al Al Al Al", "substrate_atoms": 126, "positions_from_the_learned_potential_A": [[9.1, 4.88, 6.67], [1.51, 3.25, 7.32], [3.03, 9.76, 8.26], [1.51, 1.63, 9.13], [3.03, 9.76, 10.02], [1.52, 9.76, 10.94], [3.03, 1.63, 11.65], [1.52, 3.25, 13.43], [0.0, 1.63, 14.15], [1.52, 1.63, 15.07], [0.0, 0.01, 15.95], [1.52, 1.63, 16.86], [3.03, 1.63, 17.74], [1.48, 9.8, 18.61], [9.1, 8.14, 6.67], [1.51, 6.51, 7.32], [3.03, 3.25, 8.26], [1.51, 4.88, 9.13], [3.03, 3.25, 10.02], [1.52, 3.26, 10.94], [3.03, 4.88, 11.65], [1.52, 6.51, 13.43], [0.0, 4.87, 14.15], [1.52, 4.87, 15.06], [0.0, 3.25, 15.95], [1.52, 4.86, 16.82], [3.04, 4.88, 17.72], [1.52, 3.29, 18.49], [9.1, 11.39, 6.67], [1.51, 9.76, 7.32], [3.03, 6.51, 8.26], [1.51, 8.14, 9.13], [3.03, 6.51, 10.02], [1.52, 6.51, 10.94], [3.03, 8.14, 11.65], [1.52, 9.76, 13.43], [0.0, 8.14, 14.14], [1.52, 8.15, 15.07], [9.1, 9.76, 15.94], [1.51, 8.16, 16.84], [3.02, 8.15, 17.72], [1.52, 6.49, 18.41], [3.03, 4.88, 6.67], [4.55, 6.51, 7.32], [6.06, 3.25, 8.26], [4.55, 4.88, 9.13], [6.07, 3.25, 10.02], [4.55, 3.26, 10.94], [6.07, 4.88, 11.65], [4.55, 6.51, 13.43], [3.03, 4.88, 14.15], [4.55, 4.88, 15.07], [3.03, 3.25, 15.96], [4.56, 4.88, 16.83], [6.08, 4.89, 17.73], [4.56, 3.28, 18.49], [3.03, 8.14, 6.67], [4.55, 9.76, 7.32], [6.06, 6.51, 8.26], [4.55, 8.14, 9.13], [6.07, 6.51, 10.02], [4.55, 6.51, 10.94], [6.07, 8.14, 11.65], [4.55, 9.76, 13.43], [3.03, 8.14, 14.15], [4.55, 8.13, 15.06], [3.02, 6.51, 15.95], [4.55, 8.12, 16.82], [6.07, 8.11, 17.71], [4.54, 6.52, 18.43], [3.03, 1.63, 6.67], [4.55, 3.25, 7.32], [6.06, 9.76, 8.26], [4.55, 1.63, 9.13], [6.07, 9.76, 10.02], [4.55, 9.76, 10.94], [6.07, 11.39, 11.65], [4.55, 3.25, 13.43], [3.03, 1.63, 14.15], [4.55, 1.63, 15.07], [3.03, 9.77, 15.96], [4.54, 1.63, 16.83], [6.06, 11.4, 17.69], [4.53, 9.73, 18.42], [6.06, 4.88, 6.67], [7.58, 6.51, 7.32], [9.1, 3.25, 8.26], [7.58, 4.88, 9.13], [9.1, 3.25, 10.02], [7.58, 3.26, 10.94], [9.1, 4.88, 11.65], [7.58, 6.51, 13.43], [6.07, 4.88, 14.15], [7.58, 4.88, 15.07], [6.07, 3.26, 15.95], [7.59, 4.89, 16.85], [0.01, 1.63, 17.69], [7.59, 3.24, 18.47], [6.06, 8.14, 6.67], [7.58, 9.76, 7.32], [9.1, 6.51, 8.26], [7.58, 8.14, 9.13], [9.1, 6.51, 10.02], [7.58, 6.51, 10.94], [9.1, 8.14, 11.65], [7.58, 9.76, 13.43], [6.07, 8.13, 14.15], [7.59, 8.12, 15.06], [6.07, 6.5, 15.95], [7.59, 8.09, 16.83], [0.0, 4.87, 17.71], [7.65, 6.47, 18.6], [6.06, 11.39, 6.67], [7.58, 3.25, 7.32], [9.1, 9.76, 8.26], [7.58, 11.39, 9.13], [9.1, 9.76, 10.02], [7.58, 9.76, 10.94], [9.1, 11.39, 11.65], [7.58, 3.25, 13.43], [6.07, 11.39, 14.14], [7.58, 11.4, 15.06], [6.07, 9.75, 15.94], [7.58, 11.4, 16.81], [9.1, 11.4, 17.71], [7.58, 9.76, 18.37], [6.97, 4.15, 31.73], [6.97, 6.59, 30.4], [0.14, 4.15, 28.93], [6.96, 6.6, 27.55], [6.96, 4.16, 26.11], [6.94, 6.57, 24.64], [6.92, 4.18, 23.25], [7.27, 6.52, 21.76], [8.41, 3.94, 20.99], [0.15, 4.15, 31.73], [0.14, 6.59, 30.4], [2.42, 7.41, 28.93], [0.14, 6.6, 27.55], [0.14, 4.16, 26.11], [0.13, 6.59, 24.83], [0.23, 4.11, 23.29], [0.26, 6.55, 22.21], [9.1, 8.25, 20.08], [2.42, 2.53, 31.73], [2.42, 4.97, 30.4], [4.69, 5.78, 28.93], [2.41, 4.97, 27.55], [2.41, 2.53, 26.11], [2.44, 4.98, 24.67], [2.46, 2.53, 23.25], [3.02, 4.98, 20.18], [3.17, 1.69, 20.04], [4.7, 5.78, 31.73], [4.69, 8.22, 30.4], [6.97, 9.04, 28.93], [4.69, 8.22, 27.55], [4.69, 5.79, 26.11], [4.7, 8.21, 24.79], [4.61, 5.68, 23.04], [4.67, 8.23, 22.12], [5.98, 4.88, 20.07], [6.97, 9.03, 31.73], [6.97, 11.48, 30.4], [0.14, 9.04, 28.93], [6.96, 11.48, 27.55], [6.96, 9.04, 26.11], [6.93, 11.48, 24.81], [7.0, 8.96, 23.28], [7.14, 11.42, 22.2], [6.15, 8.27, 20.02], [0.15, 9.03, 31.73], [0.14, 1.71, 30.4], [2.42, 2.53, 28.93], [0.14, 1.72, 27.55], [0.14, 9.04, 26.11], [0.13, 1.72, 24.73], [0.16, 9.1, 23.38], [0.91, 2.7, 21.07], [9.07, 11.28, 20.05], [2.42, 7.41, 31.73], [2.42, 9.85, 30.4], [4.69, 10.66, 28.93], [2.41, 9.85, 27.55], [2.41, 7.41, 26.11], [2.44, 9.88, 24.68], [2.45, 7.41, 23.3], [2.11, 9.85, 21.8], [2.96, 7.94, 20.1], [4.7, 10.66, 31.73], [4.69, 3.34, 30.4], [6.97, 4.15, 28.93], [4.69, 3.34, 27.55], [4.69, 10.67, 26.11], [4.68, 3.36, 24.68], [4.68, 10.66, 23.22], [4.67, 3.25, 21.75], [5.99, 11.26, 19.97]], "relaxed_positions_A": [[9.1, 4.88, 6.67], [1.51, 3.25, 7.32], [3.03, 9.76, 8.26], [1.51, 1.63, 9.13], [3.03, 9.76, 10.02], [1.52, 9.76, 10.94], [3.03, 1.63, 11.65], [1.52, 3.25, 13.43], [0.0, 1.63, 14.16], [1.52, 1.63, 15.08], [0.0, 0.01, 15.97], [1.52, 1.63, 16.86], [3.03, 1.63, 17.74], [1.48, 9.8, 18.59], [9.1, 8.14, 6.67], [1.51, 6.51, 7.32], [3.03, 3.25, 8.26], [1.51, 4.88, 9.13], [3.03, 3.25, 10.02], [1.52, 3.26, 10.94], [3.03, 4.88, 11.65], [1.52, 6.51, 13.43], [-0.0, 4.88, 14.16], [1.52, 4.87, 15.07], [-0.0, 3.24, 15.97], [1.52, 4.88, 16.84], [3.03, 4.88, 17.72], [1.51, 3.27, 18.5], [9.1, 11.39, 6.67], [1.51, 9.76, 7.32], [3.03, 6.51, 8.26], [1.51, 8.14, 9.13], [3.03, 6.51, 10.02], [1.52, 6.51, 10.94], [3.03, 8.14, 11.65], [1.52, 9.76, 13.43], [0.0, 8.14, 14.16], [1.51, 8.14, 15.08], [9.1, 9.76, 15.97], [1.51, 8.16, 16.86], [3.02, 8.14, 17.73], [1.52, 6.51, 18.47], [3.03, 4.88, 6.67], [4.55, 6.51, 7.32], [6.06, 3.25, 8.26], [4.55, 4.88, 9.13], [6.07, 3.25, 10.02], [4.55, 3.26, 10.94], [6.07, 4.88, 11.65], [4.55, 6.51, 13.43], [3.03, 4.88, 14.16], [4.55, 4.88, 15.07], [3.03, 3.25, 15.97], [4.55, 4.89, 16.84], [6.07, 4.89, 17.73], [4.56, 3.27, 18.48], [3.03, 8.14, 6.67], [4.55, 9.76, 7.32], [6.06, 6.51, 8.26], [4.55, 8.14, 9.13], [6.07, 6.51, 10.02], [4.55, 6.51, 10.94], [6.07, 8.14, 11.65], [4.55, 9.76, 13.43], [3.03, 8.14, 14.16], [4.55, 8.13, 15.07], [3.03, 6.51, 15.96], [4.54, 8.13, 16.84], [6.07, 8.12, 17.72], [4.54, 6.51, 18.46], [3.03, 1.63, 6.67], [4.55, 3.25, 7.32], [6.06, 9.76, 8.26], [4.55, 1.63, 9.13], [6.07, 9.76, 10.02], [4.55, 9.76, 10.94], [6.07, 11.39, 11.65], [4.55, 3.25, 13.43], [3.03, 1.63, 14.16], [4.55, 1.63, 15.07], [3.02, 9.77, 15.98], [4.54, 1.63, 16.84], [6.06, 11.39, 17.7], [4.53, 9.74, 18.46], [6.06, 4.88, 6.67], [7.58, 6.51, 7.32], [9.1, 3.25, 8.26], [7.58, 4.88, 9.13], [9.1, 3.25, 10.02], [7.58, 3.26, 10.94], [9.1, 4.88, 11.65], [7.58, 6.51, 13.43], [6.07, 4.88, 14.16], [7.58, 4.88, 15.07], [6.06, 3.26, 15.97], [7.58, 4.88, 16.85], [-0.0, 1.63, 17.7], [7.59, 3.26, 18.48], [6.06, 8.14, 6.67], [7.58, 9.76, 7.32], [9.1, 6.51, 8.26], [7.58, 8.14, 9.13], [9.1, 6.51, 10.02], [7.58, 6.51, 10.94], [9.1, 8.14, 11.65], [7.58, 9.76, 13.43], [6.07, 8.13, 14.16], [7.58, 8.13, 15.07], [6.07, 6.5, 15.97], [7.58, 8.11, 16.85], [-0.0, 4.87, 17.73], [7.63, 6.47, 18.57], [6.06, 11.39, 6.67], [7.58, 3.25, 7.32], [9.1, 9.76, 8.26], [7.58, 11.39, 9.13], [9.1, 9.76, 10.02], [7.58, 9.76, 10.94], [9.1, 11.39, 11.65], [7.58, 3.25, 13.43], [6.07, 11.39, 14.16], [7.58, 11.4, 15.07], [6.07, 9.76, 15.96], [7.58, 11.4, 16.83], [9.09, 11.4, 17.72], [7.57, 9.76, 18.42], [7.0, 4.15, 31.98], [7.0, 6.59, 30.65], [0.17, 4.15, 29.18], [7.0, 6.59, 27.8], [6.99, 4.16, 26.36], [6.98, 6.56, 24.79], [6.99, 4.18, 23.37], [7.24, 6.53, 21.86], [8.41, 3.98, 21.0], [0.18, 4.15, 31.98], [0.17, 6.59, 30.65], [2.45, 7.41, 29.18], [0.17, 6.59, 27.8], [0.17, 4.16, 26.36], [0.18, 6.58, 24.95], [0.24, 4.13, 23.41], [0.25, 6.57, 22.25], [9.08, 8.23, 20.11], [2.45, 2.52, 31.98], [2.45, 4.96, 30.65], [4.72, 5.78, 29.18], [2.45, 4.97, 27.8], [2.44, 2.53, 26.36], [2.47, 4.98, 24.81], [2.47, 2.55, 23.35], [3.04, 4.92, 20.16], [3.17, 1.73, 20.09], [4.73, 5.78, 31.98], [4.72, 8.22, 30.65], [7.0, 9.03, 29.18], [4.72, 8.22, 27.8], [4.72, 5.78, 26.36], [4.72, 8.19, 24.93], [4.66, 5.67, 23.16], [4.68, 8.21, 22.2], [5.98, 4.87, 20.11], [7.0, 9.03, 31.98], [7.0, 11.47, 30.65], [0.17, 9.03, 29.18], [7.0, 11.48, 27.8], [6.99, 9.04, 26.36], [6.98, 11.47, 24.95], [7.01, 8.98, 23.44], [7.15, 11.44, 22.26], [6.12, 8.22, 20.04], [0.18, 9.03, 31.98], [0.17, 1.71, 30.65], [2.45, 2.53, 29.18], [0.17, 1.71, 27.8], [0.17, 9.04, 26.36], [0.16, 1.74, 24.87], [0.19, 9.1, 23.52], [0.93, 2.73, 21.15], [9.06, 11.32, 20.08], [2.45, 7.41, 31.98], [2.45, 9.85, 30.65], [4.72, 10.66, 29.18], [2.45, 9.85, 27.8], [2.44, 7.41, 26.36], [2.46, 9.9, 24.83], [2.47, 7.4, 23.43], [2.17, 9.87, 21.91], [2.97, 7.99, 20.14], [4.73, 10.66, 31.98], [4.72, 3.34, 30.65], [7.0, 4.15, 29.18], [4.72, 3.34, 27.8], [4.72, 10.66, 26.36], [4.73, 3.35, 24.81], [4.7, 10.64, 23.38], [4.73, 3.22, 21.86], [6.01, 11.31, 20.0]], "largest_force_eV_per_A": 0.028}, "notes_on_the_results": {"warnings": ["The joined cell has rearranged, moving an atom of Al in Al by 2.1 Å, and another search could end elsewhere."]}, "run_times": ["structure search with the learned potential PET-MAD and D3 (198 atoms): 450 s on 16 vCPUs (AMD EPYC).", "r²SCAN+rVV10 relaxation of a slab in our DFT code (198 atoms): 460 s on 16 vCPUs (AMD EPYC).", "r²SCAN+rVV10 single point of a slab in our DFT code (198 atoms): 1,468 s on 16 vCPUs (Intel Xeon).", "r²SCAN+rVV10 relaxation of a slab in our DFT code, 2 runs (72 to 126 atoms): 33 to 63 s each on 16 vCPUs (AMD EPYC).", "r²SCAN+rVV10 single point of a slab in our DFT code, 2 runs (72 to 126 atoms): 25 to 148 s each on 16 vCPUs (AMD EPYC)."]}